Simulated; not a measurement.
{"formula": "Ba5CaAu3", "space_group": "P2/m", "property": "orbital make-up of the electronic states", "method": {"name": "r²SCAN, with Löwdin's projections of the states", "program": "our DFT code", "known_error": "In our tests on 61 crystals, our DFT code and VASP agreed within 0.05 eV on a centre and 1 point on a share nine times in ten, but another choice of orbitals often changes a share by 10 to 60% of itself, and typically moves a centre by 0.1 eV, or by 0.3 for an early metal's d and 0.7 for a metal's p."}, "notes": ["Our DFT code projects the states on free atoms' orbitals, made orthogonal by Löwdin's method, and our own script averages over energy, so counts and shares are approximate.", "A shell's centre is the mean energy of the middle 80% of its filled states, over all its element's atoms, and its marks are the means around their 10% and 90% points. Its count includes its share of the bonds, so a formally empty shell has one too.", "Energies are from the Fermi level, and states are counted down to −12 eV, or −17 for Ba 5p. A shell may have gaps between its marks, so its centre is a mean and needn't be a level. Weight in a distant band can pull a mark far out, and the centre too.", "Densities of states are of both spins, and are converged to about 5%, except beside narrow peaks and in dips. Those at the Fermi level are averaged over about 0.1 eV, so beside a steep edge they take in its tail.", "The rest of the states lies in shells that aren't named, such as most elements' outer s, or in no orbital, as between the atoms. Most metals' empty p shells aren't projected on, so their neighbours' counts and shares take in part of that weight.", "The empty d shells of Ba and Ca are projected on for the shares, and not for the counts.", "The d shells of Ba and Ca are wide enough to take in part of the neighbours' states, so their weight at the Fermi level can be too high.", "These states are calculated without spin–orbit coupling, which would split Au 5d and Ba 5p."], "structure": {"cell": {"a": 7.64, "b": 4.759, "c": 23.055, "beta": 92.14}, "sites": [["Ba", "2m", 0.2565, 0, 0.8852], ["Ba", "2m", 0.2996, 0, 0.2375], ["Ba", "2m", 0.3157, 0, 0.5741], ["Ba", "2n", 0.175, 0.5, 0.4027], ["Ba", "2n", 0.236, 0.5, 0.0604], ["Ca", "2n", 0.2071, 0.5, 0.7295], ["Au", "1a", 0, 0, 0], ["Au", "1h", 0.5, 0.5, 0.5], ["Au", "2m", 0.0288, 0, 0.6746], ["Au", "2n", 0.481, 0.5, 0.8262]], "relaxed_in": "r²SCAN", "starting_structure": "a calculated one from the Alexandria database"}, "values": {"filled_shells": {"Ba 5p": {"electrons_per_atom": 6.0, "centre_eV": -14.6, "lower_mark_eV": -14.7, "upper_mark_eV": -14.5}, "Au 5d": {"electrons_per_atom": 9.8, "centre_eV": -4.89, "lower_mark_eV": -5.0, "upper_mark_eV": -4.8}}, "states_at_the_fermi_level_per_eV_per_atom": 0.75, "mean_states_per_eV_per_atom_in_ranges_from_the_fermi_level": {"−1.5 to 0 eV": 0.66, "−0.3 to 0 eV": 0.67, "0 to 0.3 eV": 0.8, "0 to 1.5 eV": 1.4}, "shares_at_the_fermi_level_percent": {"Ba 5d": 63, "Ca 3d": 5, "Au 5d": 1, "the rest": 31}, "states_at_the_fermi_level_per_eV_per_atom_of_its_element": {"Ba 5d": 0.85, "Ca 3d": 0.33, "Au 5d": 0.023}}, "ground_state": {"method": "r²SCAN", "program": "our DFT code", "energy_above_hull_meV_per_atom": 14, "magnetic_order": "none"}, "notes_on_the_results": {"notes": ["Within 1.5 eV of the Fermi level the density of states, per eV and atom and averaged over about 0.1 eV, is highest (2.28) at +0.75 eV. It stays above half of that from +0.33 to +1.18 eV. Within 1.5 eV of the Fermi level it is lowest (0.14) at the lower end of that range."]}, "run_times": {"this_property": ["Our DFT code, r²SCAN single point with density of states, 2 runs (18 atoms, 120 k-points, 378-point k-mesh for the density of states): 88 s to 5.7 min each on 16 vCPUs.", "Of these, the runs added for the analysis of the shells (methods run: r²SCAN) used 90 vCPU-minutes.", "Of these, the runs added for the analysis of the Fermi level (methods run: r²SCAN) used 23 vCPU-minutes.", "A calculation may also rest on runs that weren't added for it."]}}